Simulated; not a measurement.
{"formula": "K2ErSbTe4", "space_group": "P2/m", "property": "band gap", "method": {"name": "HSE06, without phonons or spin–orbit coupling, but for the values that name the coupling", "program": "our DFT code", "known_error": "In our tests on six semiconductors with 4f electrons in the core, HSE06's gap was narrower than the measured one, mostly an edge of absorption, by 0.35 eV on average and by up to 0.6."}, "notes": ["Real 4f levels can lie within the gap, and absorb light below it.", "Coordinates of k are in the reciprocal axes of the conventional cell.", "The remaining notes are on the crystal's structure and ground state.", "Er is calculated as trivalent, with its 4f electrons held in the core, so their moment and levels are left out. Its PAW file is pslibrary's, regenerated with an added f projector that was set by agreement with VASP.", "The ground state's values with spin–orbit coupling are our DFT code's without it, plus the changes that VASP finds in r²SCAN, since our DFT code can't add it with our PAW files that hold 4f electrons in the core."], "caution": "The crystal's structure or ground state is in some doubt; see the notes after the results.", "structure": {"cell": {"a": 7.744, "b": 4.432, "c": 8.483, "beta": 107.4}, "sites": [["K", "1a", 0, 0, 0], ["K", "1e", 0.5, 0.5, 0], ["Er", "1f", 0, 0.5, 0.5], ["Sb", "1g", 0.5, 0, 0.5], ["Te", "2m", 0.2348, 0, 0.7081], ["Te", "2n", 0.2615, 0.5, 0.2913]], "relaxed_in": "r²SCAN+rVV10", "starting_structure": "a calculated one from the Alexandria database"}, "values": {"band_gap_eV": 1.75, "gap_type": "indirect", "valence_top_at": "zone-boundary point k = (0, 0.5, 0)", "conduction_bottom_at": "zone-boundary point k = (0.5, 0, 0)", "least_direct_gap_eV": 1.8, "least_direct_gap_at": "zone-boundary point k = (0.5, 0, 0)", "band_gap_with_spin_orbit_eV": 1.6, "least_direct_gap_with_spin_orbit_eV": 1.62}, "ground_state": {"method": "r²SCAN+rVV10", "program": "our DFT code", "energy_above_hull_meV_per_atom": 2, "band_gap_eV": 1.5, "band_gap_with_spin_orbit_eV": 1.36, "magnetic_order_without_4f_moments": "none"}, "notes_on_the_results": {"notes": ["The gap with spin–orbit coupling is HSE06's, less the 0.15 eV that the coupling takes from the gap in VASP's r²SCAN on this structure. That is only an estimate, and may be too wide, since VASP's band edges weren't searched for. The least direct gap with it is estimated in the same way. The coupling can't be added in our DFT code, since our PAW files with 4f electrons in the core are only scalar-relativistic.", "The remaining notes are on the crystal's structure and ground state.", "The ground state's band edges weren't searched for again with spin–orbit coupling, so its gap with that may be too wide."]}, "run_times": {"this_property": ["Our DFT code, HSE06 single point with band energies (8 atoms, 45 k-points, bands at 8 k-points): 78 s on 16 vCPUs (AMD EPYC)."]}}